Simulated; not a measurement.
{"formula": "CoRh9Ir2", "space_group": "P4/mmm", "property": "Bader charges", "method": {"name": "r²SCAN, with Bader's analysis of the density", "program": "our DFT code", "known_error": "In our tests on over 100 crystals, our DFT code's and VASP's mean charges of an element differed by 0.01 e in the median, and by about 0.3 e at most, in perchlorates, where our DFT code's match a calculation with all the electrons."}, "notes": ["Sites are numbered by element in the order of the structure's list, and are given only where an element's atoms differ by 0.05 e or more.", "A Bader charge is not an oxidation state: in a salt it's usually smaller, and in an alloy it also counts how the atoms share the space.", "Our own script averages the atoms' charges, and gives any maximum of the density on a bond between two like atoms of a non-metal or metalloid to those atoms.", "Electrons between the atoms, as in an electride, count as an atom's unless the density has a maximum there.", "The values leave out spin–orbit coupling.", "The remaining notes are on the crystal's structure and ground state.", "r²SCAN puts the magnetic metals Cr, Fe and Co too low in energy beside many of their compounds, so one that has been made can seem unstable, most of all where that element is among its competing phases.", "r²SCAN can give a metal moments that are too large, or that the real one lacks, and can choose the wrong order."], "structure": {"cell": {"a": 3.801, "c": 11.325}, "sites": [["Co", "1a", 0, 0, 0], ["Rh", "1c", 0.5, 0.5, 0], ["Rh", "2e", 0, 0.5, 0.5], ["Rh", "2h", 0.5, 0.5, 0.3337], ["Rh", "4i", 0, 0.5, 0.1631], ["Ir", "2g", 0, 0, 0.3297]], "relaxed_in": "r²SCAN", "starting_structure": "a calculated one from the Alexandria database"}, "values": {"mean_charges_e": {"Co": 0.48, "Rh": -0.02, "Ir": -0.16}, "charges_of_unlike_sites_e": {"Rh1": -0.15, "Rh2": 0.06, "Rh3": 0.05, "Rh4": -0.06}, "mean_basin_volumes_Å3": {"Co": 10.2, "Rh": 13.7, "Ir": 15.3}}, "ground_state": {"method": "r²SCAN", "program": "our DFT code", "energy_above_hull_meV_per_atom": 22, "magnetic_order": "antiferromagnetic"}, "run_times": {"this_property": ["Our DFT code, r²SCAN single point with Bader charges (24 atoms, 400 k-points, spin-polarised): 2.2 min on 16 vCPUs (Intel Xeon)."]}}